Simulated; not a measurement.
{"material": "amorphous In₄₉Mg₂₈Sn₁₇Al₆ oxide", "family": "amorphous oxide semiconductors", "design": {"base": "In", "second": "Sn", "second_percent": 17, "third": "Al", "third_percent": 6, "fourth": "Mg", "fourth_percent": 28}, "nominal_atomic_percent": {"Al": 2.45, "In": 20.04, "Mg": 11.45, "O": 59.1, "Sn": 6.95}, "method": "The learned potential PET-MAD-S 1.6 cooled 6 melts of about 100 atoms (starting temperature 2900 to 3700 K) at 71 to 190 K/ps, with its pressure corrected to DFT's, to 45% of their starting temperature, and then to 300 K in a few ps. r²SCAN+rVV10 then relaxed each glass's atoms and volume at 0 K. Springs kept the hot anions from pairing. So fast a quench leaves more disorder than a real glass has, and the composition may really crystallise or unmix. VASP then calculated the cells in r²SCAN+rVV10 at one k-point, without spin. A cell counts as relaxed if no force is over 0.15 eV/Å. A learned potential proposes how the ions follow a strain or a field, and directions in which it slides are pinned. That can leave one cell's modulus a fifth too high. The moduli are Voigt's averages, an upper bound. Neighbours are counted within 1.32 times the cation's usual distance to its three nearest anions, and their means are over the cations. The mean bond length averages each kind of bond's median. The formation energy is from the elements' crystals and molecules, whose runs had their own cutoff and k-meshes, with no correction. The electrons' responses are plain r²SCAN's. The spectrum is of independent electrons on a finer mesh, with the empty bands raised by HSE06's shift. Tauc's line is fitted where α is 30,000 to 200,000 per cm, and no gap is given where it ends well below the cells' lowest transitions. The index is at 633 nm, from ε∞ in a finite field, with that spectrum's dispersion.", "check_against_measurements": {"summary": "Against measurements on dense films and bulk glasses of oxides and oxynitrides, this method's mean error, and its root-mean-square error in a change, were: density 1% low and 5% (45 cases); Young's modulus 18% low and 21% (29 cases); index 1% high and 3% (34 cases); dielectric constant κ 3% low and 37% (76 cases); Tauc gap 13% low and 23% (31 cases, and 1 with no value). Over amorphous materials of all sorts, they were 1% high and 2% for 50 bond lengths, and 1% high and 13% for 53 coordination numbers. No formation energy or thermal conductivity was compared.", "properties": {"density": {"bar": "met", "least_change_taken_as_resolved": "12%"}, "Young's modulus": {"bar": "missed, with an error in a change of 21% (23% among films), against a bar of 11% and 64% for predicting no change", "least_change_taken_as_resolved": "26%"}, "refractive index": {"bar": "missed, with an error in a change of 4.1% among films, against a bar of 3.5% and 19% for predicting no change", "least_change_taken_as_resolved": "7%"}, "dielectric constant κ": {"bar": "missed, with an error in a change of 37% (45% among films), against a bar of 15% and 90% for predicting no change", "least_change_taken_as_resolved": "57%"}, "mean bond length": {"bar": "missed, with an error in a change of 2.7% among films, against a bar of 2% and 22% for predicting no change", "least_change_taken_as_resolved": "4%"}, "mean coordination number": {"bar": "missed, with an error in a change of 13% (15% among films), against a bar of 10% and 69% for predicting no change", "least_change_taken_as_resolved": "17%"}}}, "density_g_per_cm3": {"mean": 5.811, "standard_error": 0.026, "cells": 6}, "youngs_modulus_gpa": {"mean": 120.133, "standard_error": 3.008, "cells": 6}, "refractive_index": {"mean": 1.983, "standard_error": 0.004, "cells": 4}, "static_dielectric_constant": {"mean": 13.079, "standard_error": 0.309, "cells": 4}, "tauc_gap_ev": {"mean": 2.603, "standard_error": 0.022, "cells": 4}, "mean_coordination": {"mean": 5.384, "standard_error": 0.039, "cells": 6}, "mean_bond_length_angstrom": {"mean": 2.099, "standard_error": 0.003, "cells": 6}, "formation_energy_ev_per_atom": {"mean": -2.12, "standard_error": 0.007, "cells": 6}, "reuss_lower_bound_on_youngs_modulus_gpa": 110.604, "neighbours": {"Al": {"O": {"number": 4.5, "median_distance_angstrom": 1.801}}, "In": {"O": {"number": 5.525, "median_distance_angstrom": 2.16}}, "Mg": {"O": {"number": 5.072, "median_distance_angstrom": 2.057}}, "O": {"Al": {"number": 0.178, "median_distance_angstrom": 1.801}, "In": {"number": 1.873, "median_distance_angstrom": 2.16}, "Mg": {"number": 0.989, "median_distance_angstrom": 2.057}, "Sn": {"number": 0.686, "median_distance_angstrom": 2.069}}, "Sn": {"O": {"number": 5.786, "median_distance_angstrom": 2.069}}}, "spectrum": {"note": "Near and below the gap it includes the defect states that so fast a quench leaves.", "photon_energy_ev": [1.6, 2.1, 2.6, 3.1, 3.6, 4.1, 4.6, 5.1, 5.6], "epsilon_2": [0.0, 0.0, 0.026, 0.153, 0.452, 0.818, 1.182, 1.374, 1.591]}, "notes_on_the_results": {"remarks": ["1 of the 6 melts showed Bragg peaks at first, and ended amorphous only when cooled again, faster.", "HSE06's highest filled and lowest empty levels at Γ, which may be a defect's, lie 2.57, 2.48, 2.45, 2.62 eV apart in the cells. It puts the six levels on each side of the gap 1.07 eV further apart, on average, than r²SCAN does.", "Tauc's line is fitted to the cells' mean r²SCAN spectrum of independent electrons, raised by that much, where α is 30,000 to 200,000 cm⁻¹. α first reaches 10,000 cm⁻¹ at 3.10 eV and 100,000 cm⁻¹ at 4.35 eV.", "The cells' own indices are 1.985, 1.974, 1.978, 1.992, and those cells' mean density is 5.817 g/cm³."]}, "run_times": ["melt and quench on the learned potential PET-MAD-S 1.6 (with VASP's single points, to correct its pressure), 6 runs (98 to 105 atoms): 3,525 to 5,143 s each on 16 vCPUs (AMD EPYC, Intel Xeon).", "r²SCAN+rVV10 relaxation in VASP, 6 runs (98 to 105 atoms): 498 to 1,169 s each on 16 vCPUs (AMD EPYC, Intel Xeon).", "r²SCAN response to a field in VASP, 4 runs (98 to 100 atoms): 2,292 to 3,267 s each on 16 vCPUs (AMD EPYC).", "r²SCAN+rVV10 force constants in VASP, 4 runs (98 to 100 atoms): 729 to 1,234 s each on 16 vCPUs (AMD EPYC, Intel Xeon).", "r²SCAN+rVV10 elastic constants in VASP, 6 runs (98 to 105 atoms): 1,393 to 2,005 s each on 16 vCPUs (AMD EPYC, Intel Xeon).", "HSE06 levels in VASP, 4 runs (98 to 100 atoms): 250 to 376 s each on 16 vCPUs (AMD EPYC, Intel Xeon).", "r²SCAN optical spectrum in VASP, 4 runs (98 to 100 atoms): 1,402 to 2,390 s each on 16 vCPUs (AMD EPYC, Intel Xeon)."]}